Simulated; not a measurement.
{"formula": "BaAgSb", "space_group": "P-6m2", "property": "Bader charges", "method": {"name": "r²SCAN+rVV10, with Bader's analysis of the density", "program": "our DFT code", "known_error": "In our tests on over 100 crystals, our DFT code's and VASP's mean charges of an element differed by 0.01 e in the median, and by about 0.3 e at most, in perchlorates, where our DFT code's match a calculation with all the electrons."}, "notes": ["A Bader charge is not an oxidation state: in a salt it's usually smaller, and in an alloy it also counts how the atoms share the space.", "Our own script averages the atoms' charges, and gives any maximum of the density on a bond between two like atoms of a non-metal or metalloid to those atoms.", "The values leave out spin–orbit coupling."], "caution": "The crystal's structure or ground state is in some doubt; see the notes after the results.", "structure": {"cell": {"a": 4.793, "c": 4.74}, "sites": [["Ba", "1a", 0, 0, 0], ["Ag", "1d", "1/3", "2/3", 0.5], ["Sb", "1f", "2/3", "1/3", 0.5]], "relaxed_in": "r²SCAN+rVV10", "starting_structure": "a calculated one from the Alexandria database"}, "values": {"mean_charges_e": {"Ba": 1.33, "Ag": -0.38, "Sb": -0.95}, "mean_basin_volumes_Å3": {"Ba": 28.8, "Ag": 27.4, "Sb": 38.2}}, "ground_state": {"method": "r²SCAN+rVV10", "program": "our DFT code", "energy_above_hull_meV_per_atom": 33, "magnetic_order": "none"}, "notes_on_the_results": {"notes": ["The remaining notes are on the crystal's structure and ground state.", "The crystal lies 33 meV per atom above another structure of this formula, one from the Materials Project in space group P6_3/mmc.", "In r²SCAN+rVV10, a gap as narrow as this crystal's is often half the real one, or less.", "Spin–orbit coupling takes the ground state's density of states at the Fermi level from 0.00 to 0.12 per eV per atom."]}, "run_times": {"this_property": ["Our DFT code, r²SCAN+rVV10 single point with Bader charges (3 atoms, 14×14×14 k-mesh): 23 s on 4 vCPUs (Intel Xeon)."]}}